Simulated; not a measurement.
{"formula": "Mg3Ag4Al2", "space_group": "C2/m", "property": "relaxed structure and formation energy", "method": {"name": "r²SCAN", "program": "dft", "known_error": "On alloys and other crystals with few anions or none in our tests, it missed measured formation enthalpies by 0.05 eV per atom and volumes by 1.5% on average. Its competing phases and elements may have used any of our builds. Put on one zero, their energies agreed within 0.13 meV per atom in nine of ten, but about one magnetic run in fifty ended in another state."}, "notes": ["A learned potential took the relaxation's first steps, and DFT finished it. No distortion of lower symmetry was looked for, except any that an order of spins or orbitals brings, so the crystal may be unstable against one.", "The hull is built from a list of measured and predicted phases of these elements, in the same method. Most of those were relaxed by a learned potential and then loosely by DFT, which in a few left the potential's cell as it was.", "In our tests the cohesive energies of 22 transition metals missed by 0.4 eV per atom on average, and a compound carries its elements' errors in proportion.", "The states at the Fermi level are averaged over about 0.1 eV.", "A label such as Mg1 counts that element's sites, in the structure's order.", "The formation energy is relative to hcp Mg, fcc Ag and fcc Al.", "Our list of phases has no other structure of this formula, so none was compared."], "values": {"formation_energy_eV_per_atom": -0.137, "energy_above_hull_meV_per_atom": 32, "cohesive_energy_eV_per_atom": 2.78, "band_gap_eV": 0.0, "states_at_fermi_level_per_eV_per_atom": 0.22, "unenhanced_sommerfeld_coefficient_mJ_per_K2_per_mol_of_atoms": 0.52, "density_g_per_cm3": 5.76, "volume_Å3_per_atom": 17.89, "magnetic_order": "none", "dimensions_of_bonding": 3, "is_polar": false, "nearest_neighbours_Å": {"Ag–Al": 2.62, "Mg–Ag": 2.81}, "neighbours": {"Mg1": "8 Ag (2 at 2.81, 4 at 2.84 and 2 at 2.93 Å) and 4 Mg at 3.25 Å", "Mg2": "7 Ag (2 at 2.83, 2 at 2.88 and 3 at 2.89 Å), 4 Al (2 at 3.04, 1 at 3.21 and 1 at 3.32 Å) and 2 Mg at 3.25 Å", "Ag1": "4 Al (1 at 2.66, 2 at 2.74 and 1 at 2.77 Å), 4 Mg (2 at 2.83, 1 at 2.88 and 1 at 2.93 Å) and 1 Ag at 2.98 Å", "Ag2": "1 Al at 2.62 Å, 7 Mg at 2.81 to 2.89 Å and 2 Ag at 3.14 Å", "Al": "5 Ag at 2.62 to 2.77 Å, 2 Al at 2.76 Å and 4 Mg (2 at 3.04, 1 at 3.21 and 1 at 3.32 Å)"}, "lowest_mixture_of_other_formulas": [{"formula": "Mg5Ag6Al", "space_group": "Immm", "share_of_atoms": 0.333, "formation_energy_eV_per_atom": -0.197, "structure_is_from": "Alexandria"}, {"formula": "MgAgAl", "space_group": "Cmcm", "share_of_atoms": 0.333, "formation_energy_eV_per_atom": -0.153, "structure_is_from": "our own calculations"}, {"formula": "MgAg2Al", "space_group": "Fm-3m", "share_of_atoms": 0.333, "formation_energy_eV_per_atom": -0.158, "structure_is_from": "the Materials Project"}], "energy_above_that_mixture_meV_per_atom": 32}, "structure": {"cell": {"a": 8.244, "b": 4.544, "c": 8.634, "beta": 95.39}, "sites": [["Mg", "2a", 0, 0, 0], ["Mg", "4i", 0.3728, 0, 0.2291], ["Ag", "4i", 0.0536, 0, 0.3399], ["Ag", "4i", 0.3131, 0, 0.8952], ["Al", "4i", 0.2681, 0, 0.5908]], "relaxed_in": "r²SCAN", "before_relaxation": {"source": "a calculated one from the Alexandria database", "space_group": "C2/m", "cell": {"a": 8.339, "b": 4.554, "c": 8.72, "beta": 94.58}, "sites": [["Mg", "2a", 0, 0, 0], ["Mg", "4i", 0.3714, 0, 0.2279], ["Ag", "4i", 0.053, 0, 0.3401], ["Ag", "4i", 0.3165, 0, 0.896], ["Al", "4i", 0.2696, 0, 0.5904]]}}, "notes_on_the_results": {"notes": ["The relaxed crystal is itself among the listed phases, one from Alexandria.", "No lower state came from starting with parallel spins."]}, "run_times": {"relaxation_and_ground_state": ["The learned potential PET-MAD, first guess at the structure, which DFT may not use (9 atoms): 12 s on 4 vCPUs (AMD EPYC).", "r²SCAN single point, 4 runs (9 atoms): from 7 s (200 k-points, light settings) to 22 s (200 k-points, spin-polarised, light settings) on 4 vCPUs (AMD EPYC), summing to 60 s.", "r²SCAN single point (9 atoms, 576 k-points): 8 s on 16 vCPUs (AMD EPYC).", "r²SCAN relaxation, 2 runs (9 atoms): 12 s (256 k-points, 5 steps) and 22 s (576 k-points, 7 steps) on 16 vCPUs (AMD EPYC).", "r²SCAN single point with band energies (9 atoms, 300 k-points, bands at 368 k-points): 13 s on 16 vCPUs (AMD EPYC).", "Together these used 19 vCPU-minutes."]}}